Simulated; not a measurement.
{"material": "amorphous SiO₂/largely crystalline HfO₂ with an oxide layer of 50% Ce and 50% Gd", "family": "dipole layers between amorphous silica and largely crystalline hafnia", "design": {"dopant": "Ce", "codopant": "Gd", "share": 50}, "added_cations_1e14_per_cm2": {"Ce": 3.63, "Gd": 3.63}, "method": "Learned potentials made this structure. NEP89 quenched the two films, and PET-MAD relaxed them, and then, with every mass set to 25 u, melted the middle of the stack at 5000 K, held it at 3200 K for 4.5 ps, cooled it to 1400 K in 9 ps and then to 100 K, and relaxed it. r²SCAN in VASP at 420 eV (PAW, Γ point, dipole correction) then relaxed it for up to 12 steps, towards 0.12 eV/Å. Atoms tagged 0 stayed where the potentials put them, and those tagged 2 moved as one body. A threshold shift is the vacuum step of a blank, which is the same stack with a layer of HfO₂, less this stack's. The learned potential is poor for open 4f shells, so it melted Y in place of Gd, and only the DFT relaxation tells the two apart. There Gd is trivalent, with its 4f electrons held in the core, so their levels are left out of the gap. Our DFT code has no PAW file of Eu, Gd or Yb with 4f in the core, so VASP calculated these cells. The undoped ones are our DFT code's.", "check_against_measurements": "This method missed its check: for six elements, differences between mean shifts were 0.32 V off, where 0.25 was allowed and predicting no change gives 0.44. That supports a large change's direction, and not its size. The other quantities are unchecked. No measured shift was compared for Ce. Measured with Gd alone, in other stacks: about −0.35 V from a cap of unknown dose, though +0.11 V without the gate's silicon overlayer (Caraveo-Frescas et al., Applied Physics Letters, 2012).", "limits": "There is no silicon channel, gate metal or fixed charge, and the layer was put at the interface by hand. The potentials have no explicit long-range electrostatics. PET-MAD's energies favour large dipoles more than r²SCAN's do, so it probably exaggerates differences between layers. The slab's free faces can set its gap. The melt's height is fixed by an assumed volume for each oxide, which the added thickness mostly repeats.", "note": "This is one small glass. Its step scatters from glass to glass by 0.6 to 1.2 V, depending on the layer, so only the mean of many is a prediction. A state's shares are of its weight inside VASP's PAW spheres, and another division would give other shares.", "zero_of_the_shifts": "The blank only adds HfO₂ to HfO₂, which should shift nothing, yet its vacuum step lies 0.26 ± 0.05 V from that of the stack with no layer, for an unknown cause. So the zero of these shifts is unsure by about that much, and those from the blank were mostly more negative than the measured ones.", "threshold_shift_of_all_cells_V": {"mean": -0.372, "standard_error": 0.061, "cells": 125, "mean_from_the_stack_with_no_layer": -0.116}, "r2SCAN": {"vacuum_step_hafnia_less_silica_eV": -1.934, "slab_gap_eV": 1.777, "highest_filled_state_shares": {"O": 0.94, "Si": 0.01, "Hf": 0.0, "Ce": 0.04, "Gd": 0.01}, "lowest_empty_state_shares": {"O": 0.02, "Si": 0.0, "Hf": 0.0, "Ce": 0.98, "Gd": 0.0}, "threshold_shift_V": 0.638, "largest_force_left_eV_per_angstrom": 0.277, "dopants": {"Ce": {"effective_coordination_number": 4.67, "oxygen_bond_angstrom": 2.198, "share_of_its_oxygens_on_Si": 0.42, "share_of_its_oxygens_on_Hf": 0.42}, "Gd": {"effective_coordination_number": 5.4, "oxygen_bond_angstrom": 2.284, "share_of_its_oxygens_on_Si": 0.55, "share_of_its_oxygens_on_Hf": 0.3}}, "Si_O_Si_bridges": 41, "oxygens_on_one_Si": 14, "O_O_bonds": 0}, "structure_from_the_learned_potentials": {"cell_angstrom": [10.5, 10.5, 29.0], "elements": "O O Si O O O O Si O O O Si O O O Si O Si Si O O O O O O O Si O Si Si O O O Si O O Si O Si O Si O O O O Si O O Si O Si O O O O Si O O Si O O Si Si O O Si Si O Si Si O O O O Hf O O O O O O O O O Hf Hf O Hf Hf O O Hf O Hf O O O Hf O Hf Hf O O O O O O Hf Hf O O O Hf Hf O O Hf O Hf O O Hf O O O Hf O O O O Hf Hf O Hf O O O Hf O O O O Hf Hf O Ce O Ce O O O O O O O Gd Gd Ce Gd O O O O Gd O Ce", "tags": "1000100110000110010010110010011010101111100110011111001110000100111100112212111222122212111221121121212122212211121212112222122111122211211121211111111111111111111111", "positions_angstrom": [[6.344, 9.179, 9.7], [10.329, 9.98, 5.286], [3.38, 1.358, 5.989], [6.757, 5.049, 8.183], [1.0, 9.433, 9.731], [6.169, 8.656, 5.486], [4.841, 9.188, 7.668], [2.301, 9.063, 10.685], [7.911, 2.096, 14.616], [3.032, 5.545, 5.061], [8.821, 7.913, 5.362], [7.364, 7.682, 6.03], [7.902, 3.769, 6.214], [2.414, 5.881, 13.615], [3.161, 2.454, 10.444], [0.332, 0.782, 6.105], [10.494, 8.426, 7.394], [3.982, 2.137, 9.087], [10.331, 9.633, 8.484], [9.469, 2.91, 8.21], [7.986, 1.459, 12.018], [4.723, 3.605, 8.81], [5.862, 5.362, 10.578], [8.875, 9.479, 9.147], [10.488, 4.592, 6.506], [1.016, 7.548, 5.096], [10.303, 3.427, 9.565], [3.54, 8.05, 5.724], [9.413, 3.357, 6.65], [6.902, 6.449, 11.285], [10.119, 8.374, 16.513], [0.295, 0.471, 7.708], [0.342, 2.112, 10.242], [10.304, 8.426, 5.764], [3.67, 8.877, 9.849], [1.853, 0.997, 5.669], [0.907, 7.687, 15.749], [9.478, 4.247, 13.592], [4.17, 0.384, 12.57], [8.251, 10.102, 18.232], [1.436, 7.003, 12.969], [9.912, 2.078, 5.782], [6.963, 6.157, 5.726], [6.792, 2.872, 10.108], [0.878, 4.541, 8.967], [3.625, 4.202, 5.827], [1.872, 6.428, 7.227], [2.014, 7.814, 11.666], [7.637, 8.407, 9.133], [4.902, 0.79, 9.35], [6.088, 4.204, 9.424], [1.116, 8.095, 14.178], [3.558, 1.579, 7.596], [3.666, 2.724, 5.138], [3.49, 1.708, 13.177], [4.909, 9.696, 9.178], [5.503, 0.804, 11.714], [4.324, 0.111, 5.522], [2.386, 6.914, 5.743], [5.187, 4.408, 6.195], [7.48, 7.823, 7.629], [9.499, 5.082, 12.2], [4.714, 9.126, 6.067], [2.556, 3.998, 7.051], [8.056, 7.481, 18.168], [6.56, 2.042, 11.525], [8.603, 1.077, 13.488], [2.775, 10.314, 11.696], [6.7, 4.818, 6.572], [1.29, 4.928, 7.462], [10.197, 1.13, 13.421], [7.841, 7.169, 10.159], [6.389, 5.777, 23.874], [1.139, 8.531, 22.114], [2.841, 3.412, 18.396], [1.131, 5.803, 21.923], [7.612, 6.448, 14.857], [1.132, 2.169, 18.155], [8.234, 4.799, 18.406], [4.643, 8.533, 22.102], [4.642, 0.558, 21.917], [6.389, 0.527, 23.87], [6.369, 7.256, 20.018], [2.887, 5.778, 23.868], [9.892, 9.651, 22.412], [8.137, 1.814, 23.507], [4.703, 7.489, 18.147], [8.138, 7.063, 23.504], [1.151, 0.792, 19.77], [9.891, 4.661, 20.299], [6.162, 7.45, 12.278], [4.639, 1.816, 23.501], [4.638, 3.281, 22.112], [4.643, 0.919, 19.77], [6.356, 4.734, 20.155], [9.889, 8.216, 23.939], [7.911, 5.552, 12.208], [8.084, 0.921, 19.818], [6.387, 8.218, 23.926], [4.636, 6.133, 19.788], [4.639, 7.068, 23.496], [10.063, 7.18, 19.667], [6.387, 2.968, 23.936], [2.873, 1.947, 19.949], [1.135, 3.278, 22.111], [9.886, 5.774, 23.874], [8.145, 8.528, 22.114], [9.801, 8.805, 18.502], [9.884, 4.398, 22.404], [9.886, 2.966, 23.932], [6.422, 9.95, 20.149], [8.031, 10.164, 14.159], [8.093, 6.148, 19.858], [2.885, 4.399, 22.404], [9.86, 9.915, 20.274], [2.892, 8.217, 23.925], [2.995, 8.75, 18.414], [9.892, 0.525, 23.883], [9.935, 3.405, 18.432], [2.722, 7.201, 19.7], [2.886, 2.967, 23.931], [2.892, 9.65, 22.4], [8.144, 0.552, 21.926], [4.64, 5.803, 21.919], [8.004, 2.188, 18.006], [1.137, 1.814, 23.503], [2.893, 0.526, 23.868], [9.85, 1.928, 19.923], [4.581, 10.037, 18.273], [6.522, 4.327, 16.437], [6.352, 3.543, 18.351], [6.389, 4.399, 22.406], [8.135, 3.274, 22.112], [1.136, 7.065, 23.503], [2.742, 4.011, 16.354], [6.393, 2.025, 19.992], [8.136, 5.802, 21.922], [1.142, 5.896, 19.899], [4.847, 4.629, 14.195], [2.897, 9.916, 20.24], [1.134, 0.556, 21.922], [9.759, 3.87, 16.458], [6.395, 9.65, 22.401], [6.318, 8.744, 18.403], [4.659, 9.761, 13.597], [8.702, 5.921, 16.41], [1.138, 9.763, 18.363], [4.203, 5.631, 15.997], [9.599, 4.319, 10.766], [1.706, 3.502, 12.926], [4.665, 2.326, 18.162], [1.093, 4.719, 18.346], [2.905, 4.659, 20.245], [2.223, 7.822, 16.713], [0.061, 6.301, 12.383], [7.095, 4.139, 14.17], [1.306, 1.576, 12.007], [3.716, 3.901, 12.544], [7.766, 0.576, 16.236], [5.987, 3.19, 12.511], [6.531, 9.334, 16.419], [4.533, 4.846, 18.252], [4.883, 7.344, 15.255], [0.881, 4.165, 14.906], [0.386, 6.139, 15.685], [6.291, 8.486, 14.206]]}, "structure_after_r2SCAN": {"cell_angstrom": [10.5, 10.5, 29.0], "elements": "O O Si O O O O Si O O O Si O O O Si O Si Si O O O O O O O Si O Si Si O O O Si O O Si O Si O Si O O O O Si O O Si O Si O O O O Si O O Si O O Si Si O O Si Si O Si Si O O O O Hf O O O O O O O O O Hf Hf O Hf Hf O O Hf O Hf O O O Hf O Hf Hf O O O O O O Hf Hf O O O Hf Hf O O Hf O Hf O O Hf O O O Hf O O O O Hf Hf O Hf O O O Hf O O O O Hf Hf O Ce O Ce O O O O O O O Gd Gd Ce Gd O O O O Gd O Ce", "tags": "1000100110000110010010110010011010101111100110011111001110000100111100112212111222122212111221121121212122212211121212112222122111122211211121211111111111111111111111", "positions_angstrom": [[6.355, 9.238, 9.683], [10.329, 9.98, 5.286], [3.38, 1.358, 5.989], [6.757, 5.049, 8.183], [0.972, 9.468, 9.734], [6.169, 8.656, 5.486], [4.841, 9.188, 7.668], [2.28, 9.1, 10.656], [7.711, 2.297, 14.522], [3.032, 5.545, 5.061], [8.821, 7.913, 5.362], [7.364, 7.682, 6.03], [7.902, 3.769, 6.214], [2.107, 5.988, 13.643], [3.121, 2.439, 10.376], [0.332, 0.782, 6.105], [10.494, 8.426, 7.394], [3.995, 2.143, 9.048], [10.331, 9.633, 8.484], [9.469, 2.91, 8.21], [7.886, 1.457, 12.002], [4.723, 3.605, 8.81], [5.75, 5.405, 10.505], [8.871, 9.501, 9.14], [10.488, 4.592, 6.506], [1.016, 7.548, 5.096], [10.246, 3.476, 9.544], [3.54, 8.05, 5.724], [9.413, 3.357, 6.65], [6.737, 6.547, 11.192], [9.766, 8.527, 16.254], [0.295, 0.471, 7.708], [0.225, 2.187, 10.311], [10.304, 8.426, 5.764], [3.664, 8.965, 9.849], [1.853, 0.997, 5.669], [0.606, 7.937, 15.483], [9.282, 4.269, 13.351], [4.037, 0.482, 12.548], [7.778, 10.456, 17.885], [1.228, 7.088, 12.832], [9.912, 2.078, 5.782], [6.963, 6.157, 5.726], [6.784, 2.892, 10.086], [0.89, 4.539, 8.977], [3.625, 4.202, 5.827], [1.872, 6.428, 7.227], [1.986, 7.795, 11.566], [7.628, 8.446, 9.108], [4.958, 0.836, 9.312], [6.08, 4.221, 9.408], [0.789, 8.294, 13.896], [3.558, 1.579, 7.596], [3.666, 2.724, 5.138], [3.335, 1.822, 13.099], [4.921, 9.738, 9.159], [5.389, 0.813, 11.687], [4.324, 0.111, 5.522], [2.386, 6.914, 5.743], [5.187, 4.408, 6.195], [7.48, 7.823, 7.629], [9.307, 5.167, 12.015], [4.714, 9.126, 6.067], [2.556, 3.998, 7.051], [7.631, 7.83, 17.925], [6.474, 2.041, 11.476], [8.421, 1.178, 13.532], [2.689, 10.334, 11.702], [6.7, 4.818, 6.572], [1.29, 4.928, 7.462], [10.017, 1.2, 13.556], [7.781, 7.2, 10.124], [5.928, 6.104, 23.546], [0.678, 8.858, 21.785], [2.392, 3.686, 18.129], [0.669, 6.131, 21.594], [7.323, 6.584, 14.716], [0.648, 2.477, 17.88], [7.74, 5.132, 18.086], [4.182, 8.86, 21.773], [4.18, 0.885, 21.588], [5.928, 0.854, 23.541], [5.922, 7.525, 19.735], [2.425, 6.106, 23.54], [9.43, 9.978, 22.083], [7.676, 2.141, 23.178], [4.243, 7.811, 17.939], [7.677, 7.39, 23.175], [0.693, 1.093, 19.453], [9.422, 4.967, 19.973], [5.953, 7.569, 12.119], [4.178, 2.143, 23.172], [4.176, 3.609, 21.783], [4.186, 1.208, 19.474], [5.903, 5.04, 19.877], [9.428, 8.543, 23.61], [7.738, 5.667, 12.129], [7.636, 1.215, 19.517], [5.926, 8.546, 23.597], [4.157, 6.431, 19.483], [4.177, 7.395, 23.167], [9.646, 7.467, 19.258], [5.925, 3.296, 23.607], [2.407, 2.231, 19.641], [0.674, 3.606, 21.782], [9.425, 6.101, 23.546], [7.684, 8.855, 21.785], [9.333, 9.155, 18.166], [9.423, 4.725, 22.075], [9.424, 3.294, 23.603], [5.982, 10.247, 19.871], [7.685, 10.359, 14.21], [7.645, 6.456, 19.55], [2.424, 4.726, 22.075], [9.375, 10.203, 19.948], [2.431, 8.545, 23.596], [2.571, 9.069, 18.118], [9.431, 0.853, 23.554], [9.456, 3.682, 18.184], [2.234, 7.496, 19.366], [2.425, 3.295, 23.602], [2.431, 9.978, 22.072], [7.683, 0.88, 21.597], [4.179, 6.13, 21.59], [7.571, 2.534, 17.803], [0.676, 2.142, 23.174], [2.432, 0.854, 23.539], [9.402, 2.218, 19.654], [4.172, 10.354, 17.968], [5.926, 4.305, 16.154], [5.878, 3.828, 18.126], [5.928, 4.727, 22.077], [7.674, 3.602, 21.783], [0.674, 7.392, 23.174], [2.387, 4.089, 16.108], [5.931, 2.305, 19.706], [7.675, 6.13, 21.594], [0.691, 6.196, 19.576], [4.607, 4.825, 13.79], [2.457, 10.223, 19.927], [0.673, 0.883, 21.594], [9.291, 4.222, 16.203], [5.934, 9.978, 22.072], [5.869, 8.989, 18.179], [4.504, 9.966, 13.679], [8.565, 6.303, 16.254], [0.684, 10.075, 18.064], [3.851, 5.681, 15.611], [9.404, 4.44, 10.576], [1.544, 3.588, 12.73], [4.216, 2.6, 17.904], [0.638, 5.008, 18.031], [2.445, 4.968, 19.939], [1.898, 8.21, 16.406], [-0.117, 6.381, 12.198], [6.886, 4.316, 14.031], [1.102, 1.538, 12.083], [3.553, 3.91, 12.211], [6.8, 1.002, 16.056], [5.833, 3.192, 12.41], [6.084, 9.426, 16.21], [4.085, 5.136, 17.968], [4.594, 7.428, 15.052], [0.602, 4.29, 14.683], [0.18, 6.356, 15.47], [6.095, 8.568, 14.101]]}, "run_times": ["melt and quench of 2 cells with the learned potential PET-MAD, 64 runs (166 atoms): 2,301 to 6,951 s each on 4 vCPUs (AMD EPYC, Intel Xeon).", "r²SCAN relaxation in VASP, 128 runs (166 atoms): 1,410 to 22,341 s each on 16 vCPUs (AMD EPYC, Intel Xeon).", "HSE06 single point in VASP, 4 runs (166 atoms): 1,555 to 2,785 s each on 16 vCPUs (AMD EPYC, Intel Xeon)."]}